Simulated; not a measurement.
{"formula": "InGa2As3", "space_group": "Cc", "property": "point defect", "of": {"defect": "Si on Ga's site", "site": ["Ga", "4a", 0.0003, 0.417, -0.0001]}, "method": {"name": "HSE06 supercell at one k-point, with the atoms held where r²SCAN+rVV10 left them after a search in PBEsol, and corrected for its size", "program": "VASP 6.6.1, with our DFT code for the band gap and the permittivities, and pydefect 0.10.1 for the correction", "known_error": "Twenty donors' levels were 0.13 eV from measured ones on average, but the eight deeper than 0.1 eV were 0.3 off and the worst 1.2."}, "notes": ["Charges from +1 to −1 were calculated, in a supercell of 48 atoms whose images lie 10.8 Å apart. There, at one mean-value k-point, away from Γ, VASP relaxed 14 defect structures with PBEsol, and then, with r²SCAN+rVV10, the best at each charge that the defect held. A relaxation stops, often at its first step in the second functional, once it is predicted to gain under 4 meV more in the first or 8 meV in the second, and that gain is counted. One that runs out of steps may have up to 50 meV left. The size correction (after Kumagai and Oba) uses a static permittivity of 14.3 to 14.4 by axis. Of two sites it is on the one that is lowest at a charge of +1, by 0.03 eV in PBEsol. Its other charges were started only there, and on another site its levels may differ.", "Only the nearest neighbours are listed, so longer bonds may be left out.", "A shallow level's depth isn't the hybrid's own, since the model takes its mass and permittivity from the study in r²SCAN."], "caution": "Some of these results are doubtful; see the notes after them.", "values": {"host_band_gap_eV": 1.01, "stable_charges": [1, 0], "transition_levels": [{"charges": "+1/0", "above_valence_band_eV": 1.01, "below_conduction_band_eV": 0.0, "kind": "shallow donor"}]}, "structure": {"cell": {"a": 7.085, "b": 12.295, "c": 7.073, "beta": 109.27}, "sites": [["In", "4a", 0, 0.086, 0], ["Ga", "4a", 0.0003, 0.417, -0.0001], ["Ga", "4a", 0.4992, 0.246, -0.0006], ["As", "4a", 0.364, 0.4071, 0.1102], ["As", "4a", 0.3675, 0.2399, 0.6302], ["As", "4a", 0.3918, 0.0817, 0.1321]], "relaxed_in": "r²SCAN+rVV10", "starting_structure": "a calculated one from the Alexandria database"}, "ground_state": {"method": "r²SCAN+rVV10", "program": "our DFT code", "energy_above_hull_meV_per_atom": 11, "magnetic_order": "none"}, "notes_on_the_results": {"notes": ["VASP then ran HSE06 on two of the defect's structures and on the perfect cell, with the atoms held. Those are the states that were stable in r²SCAN or might become so, and the hybrid hasn't tested any other charge. The valence-band top is the perfect cell's highest level, moved by r²SCAN's step from its k-point to the true top, and the gap of 1.0 eV is HSE06's by our DFT code.", "As the Fermi level rises through the gap, the defect's charge goes from +1 to 0. (+1/0) is shallow: no deeper state of its electron was found, and a hydrogen-like model with a calculated band mass of 0.063 free-electron masses binds it by under 0.01 eV. No negative state was found to be stable in the gap.", "Counting from the valence-band top, the study from r²SCAN+rVV10's energies, in the same gap, has (+1/0) shallow, under 0.01 eV from the conduction-band bottom by a hydrogen-like model.", "At a charge of +1, it has 4 As at 2.37 to 2.40 Å, where Ga had 4 As at 2.45 Å.", "In HSE06 some of the charge is in a band at a charge of 0, so that state is left out.", "These further numbers aren't settled. A state at a charge of 0 isn't counted, since some of the charge is in a band. If it is counted, then by HSE06's own states, at +1 and 0, (+1/0) lies 0.90 eV inside the conduction band. The energy of so spread an electron depends on the cell. At its one k-point, the perfect crystal's lowest empty level lies 1.25 eV above the conduction-band bottom, and the electron gains up to 0.11 eV by exchange with itself.", "The remaining notes are on the crystal's structure and ground state.", "At its size, the gap in r²SCAN+rVV10 is typically 20 to 40% too narrow, by our tests, and can be under half the real one."]}, "run_times": {"this_property": ["Our DFT code, r²SCAN single point, 2 runs (12 atoms): 11 s (36 k-points) and 29 s (135 k-points) on 4 vCPUs (AMD EPYC).", "Our DFT code, r²SCAN single point with band energies (12 atoms, 100 k-points, bands at 150 k-points): 32 s on 16 vCPUs (AMD EPYC).", "Our DFT code, r²SCAN single point with band energies, 2 runs (12 atoms): 19 s (4×4×4 k-mesh, bands at 4 k-points) and 25 s (100 k-points, bands at 5 k-points) on 4 vCPUs (AMD EPYC).", "Our DFT code, HSE06 single point with band energies (12 atoms, 4×4×4 k-mesh, bands at 2 k-points): 3.1 min on 16 vCPUs (AMD EPYC).", "Our DFT code, r²SCAN DFPT Γ-point phonons, permittivity and Born charges with their ground state (12 atoms, 135 k-points, further k-points of its own for the field's response): 3.8 min on 16 vCPUs (AMD EPYC).", "pydefect, finite-size charge corrections, 14 runs: 2 to 3 s each on 4 vCPUs, summing to 32 s.", "Its runs, timed or not, include those on the perfect crystal, and the semilocal search for the defect's structures."]}}